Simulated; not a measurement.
{"formula": "Zr2Te", "space_group": "C2/m", "property": "plasma frequency and Fermi velocity", "method": {"name": "r²SCAN", "program": "The DFT code and BoltzTraP2 26.3.1", "known_error": "In our tests on 28 metals, its plasma frequencies missed the measured ones by 13% in the median and were mostly too high, most of all in the magnets Fe and FeSn, at 1.7 and 2.6 times the measured."}, "notes": ["BoltzTraP2 interpolated the bands from 1009 irreducible k-points. The sums over the Fermi surface are at 300 K, without spin–orbit coupling. The plasma frequency is Drude's, unscreened. All electrons are taken to have one mean free path λ, which isn't calculated. Correlations that make electrons heavier are left out."], "caution": "The crystal's structure or ground state is in some doubt; see the notes after the results.", "values": {"plasma_frequency_eV": 2.19, "rms_fermi_velocity_1e5_m_per_s": 3.01, "resistivity_times_mean_free_path_1e-16_ohm_m2": 33.8, "lowest_plasma_frequency_eV": 2.09, "highest_plasma_frequency_eV": 2.28, "resistivity_times_mean_free_path_along_best_axis_1e-16_ohm_m2": 31.5, "resistivity_times_mean_free_path_along_worst_axis_1e-16_ohm_m2": 36.1}, "structure": {"cell": {"a": 10.863, "b": 3.677, "c": 7.882, "beta": 117.05}, "sites": [["Zr", "4i", 0.0488, 0, 0.3282], ["Zr", "4i", 0.3584, 0, 0.9711], ["Te", "4i", 0.3273, 0, 0.3326]], "relaxed_in": "r²SCAN", "starting_structure": "a calculated one from the Alexandria database"}, "ground_state": {"method": "r²SCAN", "program": "dft", "energy_above_hull_meV_per_atom": 94, "magnetic_order": "none"}, "notes_on_the_results": {"notes": ["The plasma frequency is 2.28 eV along b, 2.18 at 8° from c and 2.09 at 8° from the normal to the bc plane, with a root mean square of 2.19. On their own k-mesh, these sums have 0.47 states per eV and atom at the Fermi level.", "The resistivity times λ is 31.5 × 10⁻¹⁶ Ω m² along b, 34.0 at 15° from the normal to the ab plane and 36.1 at 15° from a, with a harmonic mean of 33.8.", "The remaining notes are on the crystal's structure and ground state.", "The crystal lies 94 meV per atom above another structure of this formula, one built by analogy with a form of Zr₂Se, in space group Pnnm.", "Another structure of this formula, one from the Materials Project in space group Pnma, lies 92 meV per atom below the crystal."]}, "run_times": {"this_property": ["r²SCAN single point with band energies, 5 runs (6 atoms, 375 k-points): from 5 s (bands at 144 k-points) to 11 s (bands at 409 k-points) on 16 vCPUs (AMD EPYC), summing to 39 s.", "BoltzTraP2, band interpolation and Boltzmann transport, 3 runs (6 atoms, 5 bands): from 4 s (144 irreducible k-points) to 6 s (1,009 irreducible k-points) on 4 vCPUs (AMD EPYC), summing to 14 s.", "Together these used 11 vCPU-minutes."]}}